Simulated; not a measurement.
{"material": "amorphous Si₇₅Al₂₅ oxynitride with 73% N", "nominal_atomic_percent": {"Al": 10.53, "N": 42.25, "O": 15.62, "Si": 31.6}, "how_its_cells_were_made": "The learned potential PET-MAD-S 1.6 cooled 6 melts of about 102 atoms (starting temperature 3700 to 4300 K) at 82 to 94 K/ps, with its pressure corrected to DFT's, to 45% of their starting temperature, and then to 300 K in a few ps. VASP, in r²SCAN+rVV10 without spin, then relaxed each glass's atoms and volume at 0 K. Springs kept the hot anions from pairing. So fast a quench leaves more disorder than a real glass has, and the composition may really crystallise or unmix.", "cells": 6, "density": {"method": "The volume that VASP's r²SCAN+rVV10 gave after the learned potential's quench.", "known_error": "It was 4% from the measured density (root mean square) in 45 oxide glasses and dense films.", "g_per_cm3": 2.94}, "thermal_conductivity": {"method": "Calculated by the harmonic theory of Allen and Feldman, in r²SCAN+rVV10 without spin, by our plane-wave PAW DFT code. That relaxed each cell's atoms again at its volume, to 0.003 eV/Å, and found its force constants by perturbation theory, at 500 eV and Γ. They were interpolated to 4×4×4 wavevectors, with the long-ranged forces of the Born charges. Those forces are left out in cell 5, where the filled and empty levels at that k-point, which may be a defect's, lie within 0.5 eV, and the levels there are smeared by 0.05 eV. A mode's diffusivity sums its couplings to the others by the heat flux, and we gave that sum's delta function a Gaussian's standard deviation of 1.7 meV, which is four spacings of the lower half of the modes. The modes have Bose–Einstein statistics, and the structure is frozen at every temperature. Anharmonicity, the long free paths of sound waves, any electrons' heat and a film's interfaces are left out.", "known_error": "It usually reads low, and it failed its check on films. For about 55 bulk oxide glasses at room temperature, it gave a median 0.8 of the measured value, and 0.65 to 1.1 for eight in ten. About a quarter of those were measured as diffusivities, which we multiplied by our own heat capacities. For 19 oxide and nitride films the median was 0.8 too, but that range was 0.5 to 1.6, and it predicted the changes between one laboratory's films no better than assuming none. In–Zn and In–Ga–Zn oxides read 0.45 to 0.75, and no oxide of Hf or Zr could be checked. Other temperatures are nearly unchecked, and the cold values can be much lower still, as Si₃N₄'s was at 100 K.", "numerical_tests": "In tests on three to fourteen oxide cells each, other k-points, a higher cutoff or HSE06 moved the value at 300 K by under 2%. Twice the atoms moved Al₂O₃'s by 2%, and SiO₂'s by −1 ± 8%. VASP's force constants, with our own sum, agreed within 3% in two cells.", "cautions": ["Some of these results are doubtful; see the notes after them."], "at_300_k_w_per_m_k": 1.34, "its_standard_error_over_the_cells": 0.02, "by_cell_at_300_k_w_per_m_k": {"1": 1.39, "2": 1.36, "3": 1.38, "4": 1.28, "5": 1.26, "6": 1.35}, "thermal_diffusivity_at_300_k_mm2_per_s": 0.639, "by_temperature_w_per_m_k": {"100 K": 0.503, "150 K": 0.807, "200 K": 1.04, "250 K": 1.21, "300 K": 1.34, "400 K": 1.51, "500 K": 1.61, "600 K": 1.67}, "notes_on_the_results": {"cautions": ["In every cell, halving or doubling the Gaussian changes the value at 100 K by 12 to 18%."]}}, "minimum_thermal_conductivity": {"method": "Cahill and Pohl's formula, for comparison, with the speeds of sound from Voigt's averages of VASP's r²SCAN+rVV10 elastic constants. For those a learned potential proposed how the ions follow a strain.", "known_error": "For about 75 oxides and nitrides, the value at 300 K was a median 1.0 times the measured one, and 0.7 to 1.6 for eight in ten. Such cells' Young's moduli average about a fifth under the measured ones, so the speeds are probably a tenth low.", "longitudinal_and_transverse_speeds_km_per_s": [9.33, 5.29], "at_300_k_w_per_m_k": 1.5, "at_high_temperature_w_per_m_k": 2.2}, "thermodynamics": {"method": "Our harmonic sums over the same r²SCAN+rVV10 modes of our DFT code, at constant volume.", "known_error": "They weren't checked against measurements. They leave out anharmonicity, expansion, the glass transition and the configurational entropy.", "heat_capacity_j_per_g_k": {"100 K": 0.182, "150 K": 0.339, "200 K": 0.483, "250 K": 0.608, "300 K": 0.712, "400 K": 0.868, "500 K": 0.969, "600 K": 1.04}, "vibrational_entropy_at_300_k_j_per_k_and_mole_of_atoms": 11.0, "zero_point_energy_mev_per_atom": 106.0}, "vibrations": {"method": "Our sums over the same harmonic r²SCAN+rVV10 modes and Allen–Feldman diffusivities of our DFT code, with the cells pooled. A participation ratio is 1 where all atoms share a mode's energy equally.", "known_error": "They weren't checked against measurements. In four cells of various glasses, VASP's wavenumbers agreed within about 5 cm⁻¹ (root mean square). So small a cell describes the lowest band poorly, and overstates a localised mode's participation ratio.", "columns": ["per cent of the modes", "their mean diffusivity in mm²/s", "per cent of the conductivity at 300 K", "their mean participation ratio at Γ", "per cent of the infrared intensity at Γ, by the Born charges of cells 1, 2, 3, 4 and 6"], "by_wavenumber_per_cm": {"0 to 100": [1.2, 2.455, 7.6, 0.2, 0.1], "100 to 200": [8.2, 0.954, 20.4, 0.46, 0.7], "200 to 300": [12.5, 0.767, 23.2, 0.47, 1.7], "300 to 400": [13.9, 0.69, 20.8, 0.49, 3.6], "400 to 500": [11.9, 0.547, 12.3, 0.47, 6.9], "500 to 600": [9.1, 0.474, 6.8, 0.43, 6.7], "600 to 700": [9.0, 0.35, 4.1, 0.36, 9.2], "700 to 800": [8.3, 0.204, 1.7, 0.26, 16.8], "800 to 900": [7.9, 0.204, 1.3, 0.21, 18.6], "900 to 1000": [7.6, 0.204, 0.9, 0.18, 20.8], "1000 to 1100": [6.2, 0.238, 0.7, 0.16, 9.0], "1100 to 1200": [3.7, 0.183, 0.2, 0.09, 4.7], "1200 to 1300": [0.6, 0.052, 0.0, 0.03, 1.0], "1300 to 1400": [0.1, 0.01, 0.0, 0.02, 0.1]}}, "dielectric_response": {"method": "Perturbation theory in r²SCAN+rVV10 by our DFT code, on a shifted 2×2×2 mesh, with the ions' part from the harmonic modes at Γ. One soft mode can dominate that part in a cell, so these are medians over cells 1, 2, 3, 4 and 6.", "known_error": "These weren't themselves checked against measurements. In 356 oxide cells both constants were a median 2% above those of a method in VASP, whose static constant erred by about 25% against measured oxides. That one was 1.6 to 1.8 times too high for five of nine films with much La or Zr, and only 0.4 to 0.6 of the four highest measured constants, those of Nb₂O₅, SrTa₂O₆, LaLuO₃ and a bismuth borate.", "electronic_dielectric_constant": 3.66, "static_dielectric_constant": 8.46, "mean_born_charges_e": {"Al": 2.81, "N": -2.35, "O": -2.03, "Si": 3.22}}, "run_times": ["r²SCAN+rVV10 relaxation, perturbation theory with a field and Allen–Feldman sums in our DFT code, 5 runs (100 to 102 atoms): 338 to 431 s each on 16 vCPUs (AMD EPYC).", "r²SCAN+rVV10 relaxation, perturbation theory and Allen–Feldman sums in our DFT code (102 atoms): 257 s on 16 vCPUs (AMD EPYC)."]}